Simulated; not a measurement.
{"subject": "Diffusion of one W adatom on Pt(111) with a quarter monolayer of Cl", "series": ["Adatoms on Pt(111) with a quarter monolayer of Cl, in which the adatom changes", "W adatoms on Pt(111), with a quarter monolayer of an adsorbate, in which the adsorbate changes"], "substrate": "The cell has Pt₆₄Cl₄ and one adatom, in 11.08 × 11.08 Å at 60°, and is 23.9 Å high. It was cut from the fcc crystal (a = 3.918 Å in PBEsol), with close-packed rows along x, and its lowest 32 atoms are held. The added element's arrangement is a chosen model, p(2×2) and begun in the fcc hollows, and wasn't compared with others, such as mixed, clustered or misfitted ones. The clean slab was relaxed in each semilocal method, also from one random shake, after which it distorted by up to 0.65 Å in RPBE (which lowers the cell by 0.15 eV). Each method keeps its own lowest structure, and the others' began from r²SCAN+rVV10's. The lowest site's slab was also relaxed without its adatom. That found nothing lower in r²SCAN+rVV10. It ended under that clean slab, by 0.02 eV in PBEsol (with atoms moved by up to 0.6 Å) and 0.09 eV in RPBE (with atoms moved by up to 1.2 Å). So there adsorption energies count from that reconstructed layer, which this cell's size may select, and whose arrangement the site may or may not share. The clean surface's other values, the changes from it and the names of places are of the first structure. No other reconstruction was tried, whatever the real face does.", "method": {"PBEsol": "Plane-wave PAW in the DFT code, with a cutoff of 420 eV (the middle of a smooth one), 3 × 3 k-points centred on Γ, Gaussian smearing of 0.15 eV extrapolated to zero, and a dipole correction. Sites and saddles were run without spin, unless a test of each found a lower magnetic state. Each site and saddle is converged to 0.03 eV/Å on DFT's own forces, and each saddle's DFT curvature along its path is negative or nearly zero, unless a doubt says otherwise. Forces had an SCF tolerance of 1e-6 eV an atom, which is looser than the default. Each energy had the default, and the program's search for lower electronic states. In a magnetic slab that search keeps the order of the slab's moments.", "r²SCAN+rVV10": "Converged in the same way at its own lattice constant (+0.2%), with a cutoff of 570 eV. Its points began at PBEsol's, and it had no search of its own for other sites or paths.", "RPBE": "Converged in the same way at its own lattice constant (+1.9%), with a cutoff of 420 eV. PBEsol's points didn't give its barriers, so it had a search of its own, from those paths.", "search": "The learned potential PET-MAD-S v1.6.0 and then PET-OMat-S v1.0.0, corrected to this case's 6 PBEsol points, proposed the structures. From 10 unlike places it found 1 site and traced 1 path between sites. Exchange with the surface's atoms isn't covered. Every energy here is DFT's, but which sites a saddle joins, and the stability of each point in other directions, rest on that corrected potential.", "left_out": "The energies have no zero-point or thermal part, and no spin–orbit coupling. The cell is neutral, and the surface has no defects but those named."}, "known_errors": ["No measurement on a strained, capped, alloyed or partly covered metal was compared. Against 87 measured barriers on flat faces, mostly of metals, r²SCAN+rVV10's median error is 26% (0.08 eV), more often too high than too low, which misses our mark of 20%. Between cases that share an adatom or a substrate and differ by over 0.1 eV, it has the right order in 169 of 186 pairs, with a mean error of 47% of the mean difference. The measurements have errors too, and those of different laboratories sometimes differ severalfold. On the 67 that all three have, the median errors are 25% in r²SCAN+rVV10, 26% in PBEsol and 19% in RPBE.", "Against 26 measured adsorption energies of metal atoms, nearly all on metals, r²SCAN+rVV10's median error is 26% (0.53 eV; always guessing the measured median gives 15%), and it binds too strongly in 21. That misses our mark of 10%.", "A harder search from other starts, begun on another potential, was made for 24 random cases of this sort. It changed none of 31 barriers by over 0.03 eV, and 2 more had a value in only one of the searches. Rearranged structures are only met by chance, and it met one over 0.1 eV below the usual search's lowest in 1 of those cases. In one its lowest site was 1.6 eV (20%) higher.", "In 15 random cases on flat metals, two more layers with a finer k-mesh and more vacuum changed barriers by a mean of 0.01 eV (2% of their mean size) and at most 0.03 eV, and adsorption energies by a mean of 0.04 eV (1% or less of their mean size) and at most 0.14 eV. In 1 case the larger cell gave no barrier. In one more the two cells' lowest sites were unlike structures, 2.8 eV apart.", "In 11 random cases on flat metals, a wider cell changed barriers by a mean of 0.01 eV (3% of their mean size) and at most 0.07 eV, and adsorption energies by a mean of 0.04 eV (1% of their mean size) and at most 0.11 eV. In one more the two cells' lowest sites were unlike structures, 1.1 eV apart."], "meanings": "An adsorption energy is from the clean slab and the free atom, and is negative where the atom binds. A barrier for hopping is the highest saddle on the lowest route that was found from the adatom's lowest site to a copy of it, less that site's energy. A structure counts as rearranged, and not as a site, if an atom of the slab has left its place, or if the adatom lies over 2 Å below where it would touch the slab from above (by covalent radii). The capping Cl isn't counted in that height, so a site may lie between the caps or under them. At a site the Cl may have moved to the next hollow, but not off the slab.", "doubts": ["Some of these results are doubtful; see the notes after them."], "energies_eV": {"adsorption energy": {"PBEsol": -6.029, "r²SCAN+rVV10": -5.361, "RPBE": -5.28}, "adsorption energy in the rearranged structure": {"PBEsol": -10.372}}, "not_found": ["PBEsol has no barrier for hopping in the easiest direction, as the paths that were tried lead down into a rearranged structure.", "RPBE has no barrier for hopping in the easiest direction, as the paths that were tried lead down into a rearranged structure."], "agreement_between_methods": ["The adsorption energy spans 0.749 eV among these 3 methods, or 13% of their mean size.", "They agree on the sign of each energy that more than one of them gives."], "sites_and_saddles_in_PBEsol": {"lowest site": {"nearest_neighbours_A": "3 Pt at 2.32", "height_over_the_clean_slab's_outermost_atom_A": -0.37, "most_displaced_atom_of_the_slab": "Cl, by 1.00 Å, with its neighbours 2 Pt at 2.45 Å", "adatom's_Bader_charge_e": 1.04, "adatom's_Hirshfeld_moment_muB": 0.0, "atoms_around_the_adatom_A": "W 0.00 0.00 0.00; Pt 1.53 0.89 -1.51; Pt 0.00 -1.77 -1.50; Pt -1.53 0.88 -1.50; Pt 2.76 -1.59 -1.53; Pt 0.00 3.19 -1.53; Pt -2.76 -1.59 -1.53; Pt 0.00 0.00 -3.74"}, "rearranged structure": {"energy_over_the_lowest_site_eV": -4.343, "nearest_neighbours_A": "1 Cl at 2.25, 2 Cl at 2.26, 3 Pt at 2.56", "height_over_the_clean_slab's_outermost_atom_A": 0.25, "most_displaced_atom_of_the_slab": "Cl, by 3.22 Å, with its neighbours 1 W at 2.25 Å", "adatom's_Bader_charge_e": 1.84, "adatom's_Hirshfeld_moment_muB": 0.0, "atoms_around_the_adatom_A": "W 0.00 0.00 0.00; Cl -1.66 -0.95 1.19; Cl 1.69 -0.94 1.16; Cl 0.03 1.94 1.16; Pt -1.40 -0.81 -1.99; Pt -0.04 1.62 -1.99; Pt 1.38 -0.84 -1.99; Pt 2.69 1.55 -2.10; Pt -2.75 1.61 -2.09; Pt 0.02 -3.19 -2.09"}}, "in_the_other_searches": {"RPBE": {"lowest site": {"nearest_neighbours_A": "2 Pt at 2.34, 1 Pt at 2.37", "size_of_the_adatom's_moment_muB": 0.0}}}, "clean_surface": {"work_function_eV": {"PBEsol": 5.21, "r²SCAN+rVV10": 5.41, "RPBE": 5.47}, "largest_Hirshfeld_moment_of_an_atom_muB": {"PBEsol": 0.0, "r²SCAN+rVV10": 0.39, "RPBE": 0.0}}, "free_atom": {"moment_muB": {"PBEsol": 6.0, "r²SCAN+rVV10": 6.0, "RPBE": 6.0}, "note": "Each is that method's lowest state, while the real atom has 4 unpaired electrons (by ASE's table)."}, "notes_on_the_results": {"doubts": ["The search met a structure in which the atom has gone beneath the surface, or displaced or reacted with its atoms, and which is 4.34 eV lower in PBEsol and 4.23 eV lower in RPBE. So any barriers are those of a metastable adatom, and the barrier to that structure, which wasn't calculated, may be lower.", "The clean slab is magnetic in r²SCAN+rVV10 (up to 0.39 μB on an atom), but not in PBEsol and RPBE. That magnetism may be an error of the functional, which its values then carry.", "The clean slab takes another structure in RPBE than in r²SCAN+rVV10, so their values are for unlike surfaces."]}, "run_times": ["r²SCAN+rVV10 relaxation of a bulk metal in the DFT code (1 atoms): 10 s on 8 vCPUs (AMD EPYC).", "r²SCAN+rVV10 relaxation of a clean slab (68 atoms): 1,627 s on 16 vCPUs (AMD EPYC).", "PBEsol relaxation of a bulk metal in the DFT code (1 atoms): 7 s on 8 vCPUs (AMD EPYC).", "PBEsol relaxation of a clean slab, 2 runs (68 atoms): 63 to 554 s each on 16 vCPUs (AMD EPYC, AMD EPYC 9755).", "search for sites and paths on the learned potential PET-MAD-S v1.6.0 (69 atoms): 207 s on 8 vCPUs (Intel Xeon).", "PBEsol single points that steer the search in the DFT code (69 atoms): 15 s on one H100.", "search for sites and paths on the learned potential PET-OMat-S v1.0.0, corrected to the DFT points so far, 5 runs (69 atoms): 168 to 791 s each on 8 vCPUs (AMD EPYC, Intel Xeon).", "PBEsol points that settle a minimum, and its search for lower states, in the DFT code, 3 runs (69 atoms): 44 to 49 s each on one H100.", "PBEsol single point of a clean slab, with the search for lower states, in the DFT code (68 atoms): 425 s on 16 vCPUs (Intel Xeon).", "PBEsol states of a free atom in the DFT code (1 atoms): 13 s on 8 vCPUs (AMD EPYC).", "r²SCAN+rVV10 single point of a clean slab, with the search for lower states, in the DFT code (68 atoms): 1,506 s on 16 vCPUs (Intel Xeon Platinum 8488C).", "r²SCAN+rVV10 states of a free atom in the DFT code (1 atoms): 43 s on 8 vCPUs (AMD EPYC).", "r²SCAN+rVV10 points that settle a minimum, and its search for lower states, in the DFT code, 2 runs (69 atoms): 69 to 125 s each on one H100.", "RPBE relaxation of a bulk metal in the DFT code (1 atoms): 8 s on 8 vCPUs (AMD EPYC).", "RPBE relaxation of a clean slab, 2 runs (68 atoms): 87 to 547 s each on 16 vCPUs (Intel Xeon 6975P-C).", "RPBE single point of a clean slab, with the search for lower states, in the DFT code (68 atoms): 494 s on 16 vCPUs (Intel Xeon 6975P-C).", "RPBE states of a free atom in the DFT code (1 atoms): 13 s on 8 vCPUs (AMD EPYC).", "RPBE points that settle a minimum, and its search for lower states, in the DFT code, 3 runs (69 atoms): 28 to 85 s each on one H100.", "RPBE single points that steer the search in the DFT code (69 atoms): 10 s on one H100.", "PBEsol relaxation of a clean slab (68 atoms): 10 s on one H100.", "PBEsol single point of a clean slab, with the search for lower states, in the DFT code (68 atoms): 21 s on one H100.", "r²SCAN+rVV10 relaxation of a clean slab (68 atoms): 22 s on one H100.", "r²SCAN+rVV10 single point of a clean slab, with the search for lower states, in the DFT code (68 atoms): 39 s on one H100.", "RPBE relaxation of a clean slab (68 atoms): 14 s on one H100.", "RPBE single point of a clean slab, with the search for lower states, in the DFT code (68 atoms): 27 s on one H100."]}